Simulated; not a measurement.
{"formula": "SrHg3", "space_group": "P6_3/mmc", "property": "electron–phonon coupling and superconductivity", "method": {"name": "An attempt at harmonic phonons and their coupling to the electrons by linear response in PBEsol, with spin–orbit coupling", "program": "dft", "known_error": "In our tests on 11 heavy superconductors it gave 0.4 to 3.4 times the measured transition temperatures, and typically 0.8 times."}, "notes": ["The second relaxation has no spin–orbit coupling.", "It's in PBEsol since we don't run r²SCAN's linear response with spin–orbit coupling."], "values": {"electron_phonon_coupling_lambda": null, "superconducting_temperature_K": null}, "structure": {"cell": {"a": 7.013, "c": 5.124}, "sites": [["Sr", "2c", "1/3", "2/3", 0.25], ["Hg", "6h", 0.8453, 0.6906, 0.25]], "relaxed_in": "r²SCAN", "starting_structure": "a calculated one from the Materials Project"}, "ground_state": {"method": "r²SCAN", "program": "dft", "energy_above_hull_meV_per_atom": 0, "magnetic_order": "none"}, "notes_on_the_results": {"notes": ["No value is given. In PBEsol it has an imaginary harmonic phonon, of 0.7i meV at q = (0.33, 0.33, 0.33) in the reciprocal axes of the cell that is given, which is small enough to be an error of the meshes or the functional. Over the two modes of that frequency, Hg has 80% of the atoms' mean square displacement and Sr 20%. That displacement is 75% in the plane of a and b and 25% along c. Of the mean square motion between Hg and its nearest neighbours (Hg and Sr), 11% is along the bonds and the rest across them. The interpolated phonons have a larger imaginary one, of 1.5i meV, which may be a real instability or the interpolation's fault. There were 2 runs, in which the phonons' mesh, the k-points and the Fermi surface's mesh stood for supercells of the following widths. At 14, 27 and 82 Å, some phonons came out imaginary between the calculated wavevectors. At 15, 31 and 92 Å, a calculated phonon was imaginary, at 0.7i meV. No larger mesh was tried, by our limits on a calculation's memory and time. For the linear response, the crystal was first relaxed again in PBEsol, where its volume is 5.1% smaller."]}, "run_times": {"this_property": ["PBEsol single point, 2 runs (8 atoms): 3 s (80 k-points) and 12 s (640 k-points) on 4 vCPUs.", "PBEsol relaxation (8 atoms, 216 k-points, 5 steps): 10 s on 4 vCPUs (AMD EPYC).", "PBEsol+SOC DFPT electron–phonon coupling with its ground state, Boltzmann resistivity and Eliashberg equations, completed despite an imaginary phonon, 2 runs (8 atoms): 11 min (96 k-points, 12-point q-mesh, 2,592-point fine k- and q-mesh) and 17 min (6×6×6 k-mesh, 3×3×3 q-mesh, 18×18×18 fine k- and q-mesh) on 60 vCPUs (AMD EPYC).", "Together these used 28 vCPU-hours."]}}